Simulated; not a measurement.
{"formula": "TaFeCoNi", "space_group": "Pmmm", "property": "plasma frequency and Fermi velocity", "method": {"name": "r²SCAN", "program": "The DFT code and BoltzTraP2 26.3.1", "known_error": "In our tests on 28 metals, its plasma frequencies missed the measured ones by 13% in the median and were mostly too high, most of all in the magnets Fe and FeSn, at 1.7 and 2.6 times the measured."}, "notes": ["BoltzTraP2 interpolated the bands from 637 irreducible k-points. The sums over the Fermi surface are at 300 K, without spin–orbit coupling. The plasma frequency is Drude's, unscreened. All electrons are taken to have one mean free path λ, which isn't calculated. Correlations that make electrons heavier are left out.", "These are the figures of the magnetic order that is given, and can change much with that order.", "The remaining notes are on the crystal's structure and ground state.", "r²SCAN puts the magnetic metals Cr, Fe and Co too low in energy beside many of their compounds, so one that has been made can seem unstable, most of all where that element is among its competing phases.", "r²SCAN can give a metal moments that are too large, or that the real one lacks, and can choose the wrong order."], "values": {"plasma_frequency_eV": 3.82, "rms_fermi_velocity_1e5_m_per_s": 4.61, "resistivity_times_mean_free_path_1e-16_ohm_m2": 17.1, "lowest_plasma_frequency_eV": 3.7, "highest_plasma_frequency_eV": 3.93, "resistivity_times_mean_free_path_along_best_axis_1e-16_ohm_m2": 16.4, "resistivity_times_mean_free_path_along_worst_axis_1e-16_ohm_m2": 18.7, "spin_polarisation_of_current_percent": -51}, "structure": {"cell": {"a": 3.643, "b": 3.637, "c": 3.67}, "sites": [["Ta", "1a", 0, 0, 0], ["Fe", "1d", 0.5, 0, 0.5], ["Co", "1f", 0.5, 0.5, 0], ["Ni", "1g", 0, 0.5, 0.5]], "relaxed_in": "r²SCAN", "starting_structure": "a calculated one from the Alexandria database"}, "ground_state": {"method": "r²SCAN", "program": "dft", "energy_above_hull_meV_per_atom": 142, "magnetic_order": "ferromagnetic"}, "notes_on_the_results": {"notes": ["The plasma frequency is 3.93 eV along a, 3.82 along c and 3.70 along b, with a root mean square of 3.82.", "The resistivity times λ is 16.4 × 10⁻¹⁶ Ω m² along c, 16.4 along a and 18.7 along b, with a harmonic mean of 17.1.", "The mean plasma frequency is 1.90 eV for the majority spin and 3.32 eV for the minority spin, which add in squares. In these sums the two spins have 0.02 and 0.30 states per eV and atom, with root-mean-square velocities of 9.98 and 4.11 × 10⁵ m/s. With one relaxation time, the current's spin polarisation is 51%, in favour of the minority spin."]}, "run_times": {"this_property": ["r²SCAN single point with band energies, 3 runs (4 atoms, 4,312 k-points, spin-polarised): from 14 s (bands at 250 k-points) to 29 s (bands at 637 k-points) on 16 vCPUs (AMD EPYC), summing to 59 s.", "BoltzTraP2, band interpolation and Boltzmann transport, 2 runs (4 atoms, 10 bands): 21 s (250 irreducible k-points) and 21 s (637 irreducible k-points) on 4 vCPUs (AMD EPYC).", "Together these used 19 vCPU-minutes."]}}